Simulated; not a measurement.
{"material": "amorphous SiO₂/largely crystalline HfO₂ with an oxide layer of 50% Ca and 50% Mg, at 10.9×10¹⁴ cations/cm²", "family": "thinner and thicker dipole layers between amorphous silica and largely crystalline hafnia", "design": {"dopant": "Ca", "codopant": "Mg", "share": 50, "cations": 12}, "added_cations_1e14_per_cm2": {"Ca": 5.44, "Mg": 5.44}, "method": "Learned potentials made this structure. NEP89 quenched the two films, and PET-MAD relaxed them, and then, with every mass set to 25 u, melted the middle of the stack at 5000 K, held it at 3200 K for 4.5 ps, cooled it to 1400 K in 9 ps and then to 100 K, and relaxed it. r²SCAN at 500 eV (PAW, Γ point, dipole correction) then relaxed it for up to 12 steps, towards 0.12 eV/Å. Atoms tagged 0 stayed where the potentials put them, and those tagged 2 moved as one body. The undoped stacks' and crystalline oxides' values were calculated beforehand in the DFT code, with the same PAW files. A threshold shift is the vacuum step of a blank, which is the same stack with a layer of HfO₂, less this stack's. The blank's layer has as many cations as this one. What HSE06 adds to the blank is taken from a blank with eight. No cell was tested for whether bonds still join the silica to the hafnia.", "check_against_measurements": "At this dose the method failed its check. With La, Al and Y, mean shifts from the blank were 0.37 V off, where predicting no shift gives 0.29, though the three came out in the measured order. From the stack with no layer, which wasn't the check's zero, they were 0.20 V off. The measured values were interpolated or scaled from other doses, and the other elements and quantities are unchecked at this one. No measured shift was compared for Ca. Measured with Mg alone, in other stacks: −0.2 V (Ritzenthaler et al., ICICDT 2015) and −0.5 V (Sato et al., VLSI Symposium 2008), both at unknown doses.", "limits": "There is no silicon channel, gate metal or fixed charge, and the layer was put at the interface by hand. The potentials have no explicit long-range electrostatics. PET-MAD's energies favour large dipoles more than r²SCAN's do, so it probably exaggerates differences between layers. The slab's free faces can set its gap. The melt's height is fixed by an assumed volume for each oxide, which the added thickness mostly repeats.", "note": "This is one small glass. Its step scatters from glass to glass by 0.6 to 1.2 V, depending on the layer, so only the mean of many is a prediction. A state's shares are as the DFT code divides it among the atoms, and another division would give other shares.", "zero_of_the_shifts": "The blank only adds HfO₂ to HfO₂, which should shift nothing, yet its vacuum step lies 0.41 ± 0.05 V from that of the stack with no layer, for an unknown cause. So the zero of these shifts is unsure by about that much, and those from the blank were mostly more negative than the measured ones.", "threshold_shift_of_all_cells_V": {"mean": -1.0, "standard_error": 0.08, "cells": 127, "mean_from_the_stack_with_no_layer": -0.579}, "r2SCAN": {"vacuum_step_hafnia_less_silica_eV": -0.306, "slab_gap_eV": 3.869, "highest_filled_state_shares": {"O": 0.95, "Si": 0.01, "Hf": 0.0, "Mg": 0.01, "Ca": 0.02}, "lowest_empty_state_shares": {"O": 0.67, "Si": 0.2, "Hf": 0.01, "Mg": 0.01, "Ca": 0.11}, "threshold_shift_V": -0.742, "largest_force_left_eV_per_angstrom": 0.697, "dopants": {"Ca": {"effective_coordination_number": 4.96, "oxygen_bond_angstrom": 2.359, "share_of_its_oxygens_on_Si": 0.63, "share_of_its_oxygens_on_Hf": 0.41}, "Mg": {"effective_coordination_number": 4.32, "oxygen_bond_angstrom": 1.999, "share_of_its_oxygens_on_Si": 0.6, "share_of_its_oxygens_on_Hf": 0.35}}, "Si_O_Si_bridges": 39, "oxygens_on_one_Si": 18, "O_O_bonds": 0}, "structure_from_the_learned_potentials": {"cell_angstrom": [10.5, 10.5, 29.0], "elements": "O O Si O O Si O O O O Si Si O Si O O Si Si Si O Si O O O Si Si O O O O Si Si O O O O Si O O O O O Si O Si Si O Si O O O O Si O O O O O O O O Si O Si Si Si O O Si O O O O O Hf O O O O O O Hf Hf Hf Hf O Hf Hf O O O O O O O Hf O Hf O O O O O O Hf O Hf Hf O O Hf O Hf O O O O O Hf Hf Hf O O Hf O O O Hf O O O Hf Hf O O Hf O O O O Hf Hf O O O O Mg O Mg Ca Ca O O Mg Ca O Ca Mg O O Ca O Mg O O O Ca Mg", "tags": "100111001101111001110010100101000110100000010100001100010110011111110101211221212111122111112222212112211222112221221111111122221112212212112222111111111111111111111111", "positions_angstrom": [[8.246, 8.521, 15.426], [4.109, 6.675, 7.279], [1.584, 4.051, 7.803], [7.502, 9.27, 12.196], [6.885, 4.831, 11.17], [0.074, 3.953, 10.403], [2.352, 7.379, 5.526], [8.678, 5.124, 7.42], [2.142, 10.224, 9.503], [9.149, 3.621, 9.551], [1.629, 8.667, 6.247], [7.011, 5.188, 12.812], [5.751, 7.924, 14.815], [1.649, 8.588, 9.47], [6.339, 1.05, 11.262], [1.655, 8.47, 7.873], [7.398, 9.168, 8.336], [4.212, 8.158, 10.762], [7.584, 0.023, 11.254], [4.306, 4.753, 10.785], [3.836, 0.393, 6.104], [2.869, 3.189, 7.335], [0.748, 9.094, 15.354], [0.127, 3.354, 7.638], [0.817, 7.474, 15.149], [7.943, 5.652, 6.056], [7.91, 9.407, 5.236], [0.223, 8.569, 10.157], [6.96, 10.434, 7.416], [2.769, 7.654, 10.167], [5.672, 6.67, 7.699], [6.789, 10.482, 5.795], [5.194, 10.15, 5.554], [4.585, 9.444, 9.784], [4.142, 8.501, 12.307], [5.534, 3.272, 6.461], [6.988, 7.682, 15.848], [0.074, 8.82, 5.759], [6.182, 8.06, 8.395], [6.534, 6.389, 6.368], [7.602, 4.289, 5.183], [2.514, 9.981, 5.852], [3.943, 3.288, 6.105], [3.926, 1.321, 10.466], [9.007, 8.393, 5.962], [4.856, 1.372, 11.829], [3.984, 0.674, 7.71], [2.973, 6.073, 6.273], [8.116, 2.613, 7.086], [3.692, 1.853, 5.351], [0.374, 2.479, 11.086], [1.398, 4.268, 9.433], [9.042, 3.619, 7.934], [3.614, 4.779, 5.451], [7.008, 1.477, 5.15], [5.418, 7.056, 10.646], [8.846, 6.849, 5.409], [10.378, 5.113, 11.478], [7.625, 4.272, 13.978], [8.65, 8.45, 7.56], [5.913, 5.393, 8.667], [3.703, 0.22, 9.289], [8.898, 0.959, 11.501], [10.278, 1.498, 12.323], [4.187, 4.389, 12.375], [5.675, 5.471, 10.291], [5.377, 5.134, 13.249], [4.595, 2.822, 12.487], [7.038, 2.917, 5.92], [7.904, 9.88, 9.713], [1.665, 5.462, 7.025], [4.594, 0.45, 13.153], [0.443, 6.058, 23.843], [8.872, 0.898, 18.159], [2.948, 4.342, 19.758], [8.083, 7.799, 21.834], [5.363, 0.803, 22.03], [0.424, 1.7, 16.61], [8.127, 2.547, 23.789], [3.693, 9.556, 19.946], [0.438, 2.558, 23.848], [5.051, 9.589, 18.239], [2.765, 7.607, 19.621], [10.463, 6.51, 18.381], [5.592, 5.884, 17.787], [0.436, 9.56, 23.85], [6.835, 4.298, 23.416], [7.866, 7.862, 19.765], [8.99, 7.846, 18.174], [1.017, 0.439, 18.905], [6.303, 8.067, 17.354], [9.579, 4.32, 18.087], [8.083, 4.296, 21.831], [8.127, 9.544, 23.795], [5.362, 4.303, 22.026], [1.585, 7.809, 23.421], [0.112, 0.806, 22.032], [2.659, 1.02, 19.751], [2.833, 7.814, 21.834], [4.105, 2.536, 20.178], [9.265, 2.577, 20.189], [8.083, 0.795, 21.836], [5.362, 7.806, 22.028], [6.772, 2.577, 19.753], [5.393, 2.551, 18.232], [0.11, 7.808, 22.034], [4.247, 2.554, 22.315], [6.834, 7.799, 23.419], [4.214, 9.736, 16.212], [6.718, 4.085, 17.752], [1.583, 0.808, 23.424], [8.132, 6.043, 23.789], [9.498, 2.553, 22.318], [4.216, 4.301, 18.24], [5.686, 2.552, 23.843], [2.878, 9.56, 23.794], [6.271, 0.687, 18.04], [1.614, 5.794, 19.395], [8.044, 4.27, 19.525], [10.424, 2.17, 18.433], [4.451, 0.927, 15.137], [0.73, 0.202, 12.196], [4.023, 7.597, 18.053], [7.721, 0.669, 19.708], [2.834, 4.306, 21.83], [2.884, 6.058, 23.784], [2.881, 2.561, 23.792], [9.5, 6.052, 22.317], [7.142, 6.056, 16.186], [9.299, 6.085, 20.15], [4.034, 6.069, 20.252], [9.496, 9.555, 22.321], [6.832, 0.798, 23.421], [9.012, 9.57, 20.281], [5.69, 6.052, 23.84], [4.25, 6.055, 22.312], [1.219, 8.119, 18.503], [0.112, 4.303, 22.032], [1.632, 2.847, 19.414], [5.248, 2.541, 15.966], [1.588, 4.306, 23.419], [4.246, 9.556, 22.319], [5.685, 9.551, 23.847], [2.833, 0.812, 21.837], [2.838, 4.796, 13.086], [6.821, 6.058, 19.448], [4.13, 7.677, 15.876], [3.743, 0.959, 18.063], [0.896, 5.133, 13.138], [9.421, 9.65, 16.791], [1.902, 10.401, 16.84], [2.428, 7.171, 15.112], [4.531, 5.607, 16.016], [2.808, 5.217, 15.112], [2.263, 9.656, 13.383], [6.48, 9.372, 19.741], [9.292, 4.787, 15.638], [6.118, 8.123, 12.958], [10.098, 2.222, 13.686], [0.102, 6.594, 16.344], [10.423, 0.298, 9.899], [0.248, 6.966, 13.697], [1.015, 2.418, 14.962], [7.522, 6.692, 12.815], [1.027, 4.349, 14.964], [2.563, 1.135, 14.913], [9.397, 7.56, 11.981], [6.016, 4.41, 15.288]]}, "structure_after_r2SCAN": {"cell_angstrom": [10.5, 10.5, 29.0], "elements": "O O Si O O Si O O O O Si Si O Si O O Si Si Si O Si O O O Si Si O O O O Si Si O O O O Si O O O O O Si O Si Si O Si O O O O Si O O O O O O O O Si O Si Si Si O O Si O O O O O Hf O O O O O O Hf Hf Hf Hf O Hf Hf O O O O O O O Hf O Hf O O O O O O Hf O Hf Hf O O Hf O Hf O O O O O Hf Hf Hf O O Hf O O O Hf O O O Hf Hf O O Hf O O O O Hf Hf O O O O Mg O Mg Ca Ca O O Mg Ca O Ca Mg O O Ca O Mg O O O Ca Mg", "tags": "100111001101111001110010100101000110100000010100001100010110011111110101211221212111122111112222212112211222112221221111111122221112212212112222111111111111111111111111", "positions_angstrom": [[8.264, 8.938, 15.238], [4.109, 6.675, 7.279], [1.584, 4.051, 7.803], [7.167, 9.709, 12.249], [6.975, 5.083, 11.119], [0.133, 3.834, 10.402], [2.352, 7.379, 5.526], [8.678, 5.124, 7.42], [2.038, 10.323, 9.45], [9.185, 3.546, 9.542], [1.629, 8.667, 6.247], [7.087, 5.465, 12.735], [5.789, 8.264, 14.675], [1.498, 8.699, 9.447], [6.26, 1.349, 10.966], [1.655, 8.47, 7.873], [7.398, 9.168, 8.336], [4.043, 8.192, 10.733], [7.436, 0.254, 11.126], [4.428, 4.648, 10.764], [3.836, 0.393, 6.104], [2.869, 3.189, 7.335], [0.775, 9.393, 15.247], [0.127, 3.354, 7.638], [0.876, 7.772, 15.051], [7.943, 5.652, 6.056], [7.91, 9.407, 5.236], [0.045, 8.771, 10.028], [6.96, 10.434, 7.416], [2.574, 7.752, 10.19], [5.672, 6.67, 7.699], [6.789, 10.482, 5.795], [5.194, 10.15, 5.554], [4.462, 9.504, 9.804], [3.994, 8.506, 12.278], [5.534, 3.272, 6.461], [7.033, 7.987, 15.685], [0.074, 8.82, 5.759], [6.182, 8.06, 8.395], [6.534, 6.389, 6.368], [7.602, 4.289, 5.183], [2.514, 9.981, 5.852], [3.943, 3.288, 6.105], [3.808, 1.48, 10.348], [9.007, 8.393, 5.962], [4.801, 1.528, 11.645], [3.984, 0.674, 7.71], [2.973, 6.073, 6.273], [8.116, 2.613, 7.086], [3.692, 1.853, 5.351], [0.452, 2.297, 10.957], [1.441, 4.207, 9.429], [9.042, 3.619, 7.934], [3.614, 4.779, 5.451], [7.008, 1.477, 5.15], [5.219, 7.074, 10.558], [8.846, 6.849, 5.409], [10.442, 4.924, 11.509], [7.704, 4.509, 13.847], [8.65, 8.45, 7.56], [5.913, 5.393, 8.667], [3.607, 0.282, 9.266], [8.801, 1.101, 11.354], [10.202, 1.491, 12.23], [4.272, 4.483, 12.376], [5.683, 5.532, 10.273], [5.444, 5.287, 13.186], [4.603, 2.878, 12.561], [7.038, 2.917, 5.92], [7.809, 9.911, 9.717], [1.665, 5.462, 7.025], [4.56, 0.489, 12.85], [0.09, 6.346, 23.508], [8.661, 1.215, 17.754], [2.536, 4.561, 19.45], [7.73, 8.088, 21.499], [5.01, 1.092, 21.694], [0.444, 2.407, 16.319], [7.775, 2.836, 23.453], [3.358, 9.873, 19.667], [0.085, 2.847, 23.513], [4.832, 9.924, 17.953], [2.402, 7.966, 19.306], [10.118, 6.695, 18.168], [5.018, 6.171, 17.869], [0.083, 9.849, 23.514], [6.482, 4.587, 23.081], [7.462, 8.209, 19.437], [8.647, 7.997, 17.918], [0.773, 0.735, 18.411], [6.16, 8.394, 17.156], [9.3, 4.634, 17.82], [7.73, 4.585, 21.495], [7.775, 9.833, 23.459], [5.01, 4.592, 21.691], [1.232, 8.098, 23.085], [-0.24, 1.094, 21.697], [2.344, 1.271, 19.43], [2.48, 8.104, 21.498], [3.769, 2.821, 19.859], [8.912, 2.83, 19.839], [7.73, 1.084, 21.501], [5.01, 8.095, 21.693], [6.443, 2.894, 19.437], [5.08, 2.844, 17.915], [-0.242, 8.097, 21.698], [3.894, 2.843, 21.98], [6.481, 8.088, 23.084], [4.118, 10.181, 15.836], [6.321, 4.531, 17.564], [1.23, 1.097, 23.088], [7.78, 6.332, 23.454], [9.146, 2.842, 21.982], [3.735, 4.514, 17.869], [5.334, 2.84, 23.508], [2.526, 9.849, 23.458], [6.05, 1.041, 17.727], [1.311, 6.09, 19.124], [7.7, 4.596, 19.225], [10.146, 2.511, 18.073], [4.425, 1.322, 14.725], [0.385, 0.046, 12.304], [3.721, 8.036, 17.771], [7.491, 1.045, 19.341], [2.481, 4.595, 21.495], [2.531, 6.347, 23.449], [2.528, 2.85, 23.456], [9.148, 6.341, 21.982], [7.379, 6.399, 15.831], [8.962, 6.304, 19.881], [3.759, 6.32, 19.788], [9.144, 9.844, 21.985], [6.479, 1.087, 23.085], [8.706, 9.874, 19.903], [5.337, 6.341, 23.505], [3.898, 6.344, 21.976], [0.775, 8.428, 18.397], [-0.24, 4.592, 21.697], [1.238, 3.078, 19.265], [5.077, 2.915, 15.716], [1.235, 4.595, 23.083], [3.893, 9.844, 21.983], [5.332, 9.84, 23.511], [2.481, 1.101, 21.501], [2.915, 4.965, 13.002], [6.476, 6.389, 19.293], [4.176, 8.057, 15.683], [3.52, 1.264, 17.802], [1.0, 5.584, 12.899], [9.547, 9.741, 16.9], [1.822, 11.052, 16.383], [2.471, 7.474, 14.976], [4.538, 6.032, 15.933], [2.839, 5.527, 15.007], [2.264, 9.77, 13.276], [6.147, 9.766, 19.498], [9.297, 5.115, 15.342], [5.959, 8.331, 12.832], [10.052, 2.374, 13.492], [0.056, 6.934, 16.183], [10.234, 0.405, 9.684], [0.348, 7.351, 13.563], [1.01, 2.903, 14.58], [7.466, 7.009, 12.774], [1.021, 4.811, 14.711], [2.54, 1.571, 14.488], [9.171, 8.619, 12.872], [6.101, 4.872, 15.273]]}, "run_times": ["melt and quench of 2 cells with the learned potential PET-MAD, 64 runs (168 atoms): 3,122 to 6,261 s each on 4 vCPUs (AMD EPYC, Intel Xeon).", "r²SCAN relaxation, 127 runs (168 atoms): 114 to 1,164 s each on 16 vCPUs (AMD EPYC, Intel Xeon).", "HSE06 single point, 4 runs (168 atoms): 612 to 856 s each on 16 vCPUs (AMD EPYC, Intel Xeon)."]}